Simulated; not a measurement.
{"formula": "RbBa2PaS5", "space_group": "Immm", "property": "relaxed structure and formation energy", "method": {"name": "r²SCAN+rVV10", "program": "dft", "known_error": "On compounds of Pa to Cm in our tests, with or without rVV10, it missed over 50 measured formation enthalpies by 0.07 to 0.08 eV per atom and 147 volumes by 2.2% on average. Its competing phases and elements may have used any of our builds. Put on one zero, their energies agreed within 0.13 meV per atom in nine of ten, but about one magnetic run in fifty ended in another state."}, "notes": ["A learned potential took the relaxation's first steps, and DFT finished it. No distortion of lower symmetry was looked for, except any that an order of spins or orbitals brings, so the crystal may be unstable against one.", "The values with spin–orbit coupling rest on a further run, with no atom moved. All the others leave it out. With Pa to Cm we haven't tested the coupling's effect on the formation energy against measurement, and it can differ much between functionals and between programs.", "The hull is built from a list of measured and predicted phases of these elements, in the same method. Most of those were relaxed by a learned potential and then loosely by DFT, which in a few left the potential's cell as it was.", "In our tests the cohesive energies of Th to Cm missed by up to 1 eV per atom.", "A label such as S1 counts that element's sites, in the structure's order.", "The formation energy is relative to bcc Rb, bcc Ba, tetragonal Pa and orthorhombic S₈.", "Our list of phases has no other structure of this formula, so none was compared.", "Few compounds of Pa have been made, so a missing competing phase is likelier than usual.", "Protactinium has no stable isotope, so this crystal is radioactive.", "The gap in r²SCAN+rVV10 is typically 20 to 30% too narrow, by our tests.", "With spin–orbit coupling a gap in r²SCAN+rVV10 is usually too narrow, so it needn't be nearer the real one than the gap without."], "structure": {"cell": {"a": 5.177, "b": 7.603, "c": 14.829}, "sites": [["Rb", "2a", 0, 0, 0], ["Ba", "4j", 0.5, 0, 0.2876], ["Pa", "2c", 0.5, 0.5, 0], ["S", "2d", 0.5, 0, 0.5], ["S", "8l", 0, 0.2329, 0.3686]], "relaxed_in": "r²SCAN+rVV10", "before_relaxation": {"source": "a calculated one from the Alexandria database", "space_group": "Immm", "cell": {"a": 5.225, "b": 7.747, "c": 14.891}, "sites": [["Rb", "2a", 0, 0, 0], ["Ba", "4j", 0.5, 0, 0.2869], ["Pa", "2c", 0.5, 0.5, 0], ["S", "2d", 0.5, 0, 0.5], ["S", "8l", 0, 0.2292, 0.3684]]}}, "values": {"formation_energy_eV_per_atom": -2.088, "energy_above_hull_meV_per_atom": 17, "cohesive_energy_eV_per_atom": 5.15, "band_gap_eV": 1.79, "gap_is_direct": false, "least_direct_gap_eV": 1.87, "density_g_per_cm3": 4.28, "volume_Å3_per_atom": 32.43, "magnetic_order": "none", "formation_energy_with_spin_orbit_eV_per_atom": -2.095, "band_gap_with_spin_orbit_eV": 1.62, "least_direct_gap_with_spin_orbit_eV": 1.69, "dimensions_of_bonding": 3, "is_polar": false, "nearest_neighbours_Å": {"Pa–S": 2.59, "Ba–S": 3.08, "Rb–S": 3.8}, "neighbours": {"Rb": "10 S (2 at 3.80 and 8 at 3.82 Å)", "Ba": "7 S (2 at 3.08, 1 at 3.15 and 4 at 3.36 Å)", "Pa": "6 S (2 at 2.59 and 4 at 2.63 Å) [PaS₆ octahedron, angles 85 to 95°]", "S1": "2 Pa at 2.59 Å (180° apart), 2 Ba at 3.15 Å and 2 Rb at 3.80 Å", "S2": "1 Pa at 2.63 Å, 3 Ba (1 at 3.08 and 2 at 3.36 Å) and 2 Rb at 3.82 Å"}, "lowest_mixture_of_other_formulas": [{"formula": "Ba5Pa3S12", "space_group": "P-62m", "share_of_atoms": 0.494, "formation_energy_eV_per_atom": -2.245, "structure_is_by_analogy": true}, {"formula": "Rb3PaS4", "space_group": "P2/c", "share_of_atoms": 0.296, "formation_energy_eV_per_atom": -1.719, "structure_is_by_analogy": true}, {"formula": "BaS", "space_group": "Fm-3m", "share_of_atoms": 0.185, "formation_energy_eV_per_atom": -2.448, "structure_is_from": "the Materials Project"}, {"formula": "BaS3", "space_group": "P-42_1m", "share_of_atoms": 0.025, "formation_energy_eV_per_atom": -1.321, "structure_is_from": "the Materials Project"}], "energy_above_that_mixture_meV_per_atom": 17}, "notes_on_the_results": {"notes": ["Through its 7 S, Ba shares faces with 2 Pa, edges with 6 Ba, and corners with 1 Ba and 2 Pa. Through its 6 S, Pa shares faces with 4 Ba, and corners with 4 Ba and 2 Pa (Pa–S–Pa 180°). That count leaves out Rb.", "No moments survive from a start with parallel spins.", "The band gap is indirect, from the zone-boundary point k = (0, 0, 1) to a point near k = (0.39, 0, 0). The least direct gap lies at the zone-boundary point k = (0.5, 0, 0.5). Here k is in the reciprocal axes of the conventional cell."]}, "run_times": {"relaxation_and_ground_state": ["The learned potential PET-MAD, first guess at the structure, which DFT may not use (9 atoms): 11 s on 4 vCPUs (Intel Xeon).", "r²SCAN+rVV10 single point, 3 runs (9 atoms): from 13 s (24 k-points) to 26 s (45 k-points, spin-polarised) on 4 vCPUs (Intel Xeon), summing to 61 s.", "r²SCAN+rVV10 relaxation (9 atoms, 45 k-points, 6 steps): 32 s on 4 vCPUs (Intel Xeon).", "r²SCAN+rVV10 single point with band energies, 2 runs (9 atoms, 45 k-points): 18 s (bands at 22 k-points) and 26 s (bands at 44 k-points) on 4 vCPUs (Intel Xeon).", "r²SCAN+rVV10+SOC single point with band energies, 2 runs (9 atoms, 24 k-points): 10 s (with a search for the band edges over many further k-points) and 16 s (bands at 10 k-points) on 16 vCPUs.", "Together these used 17 vCPU-minutes."]}}